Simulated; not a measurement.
{"formula": "AgCu2PS4", "space_group": "I-42m", "property": "point defect", "of": {"defect": "S vacancy"}, "method": {"name": "DD-RSH-CAM supercell at one k-point, with the atoms held where r²SCAN left them after a search in PBEsol, and corrected for its size", "program": "VASP 6.6.1, with our DFT code for the band gap and the permittivities, and pydefect 0.10.1 for the correction", "known_error": "Seven anion vacancies' levels were 0.2 eV from measured ones on average."}, "notes": ["Charges from +2 to −2 were calculated, in a supercell of 48 atoms whose images lie 10.0 Å apart. There, at one mean-value k-point, away from Γ, VASP relaxed 14 defect structures with PBEsol, and then, with r²SCAN, the best at each charge that the defect held. A relaxation stops, often at its first step in the second functional, once it is predicted to gain under 4 meV more in the first or 8 meV in the second, and that gain is counted. One that runs out of steps may have up to 50 meV left. The size correction (after Kumagai and Oba) uses a static permittivity of 9.8 to 10.0 by axis.", "The remaining notes are on the crystal's structure and ground state.", "r²SCAN puts Cu's and Ag's filled d levels too high, so such a compound's gap is typically 0.6 to 1.1 eV too narrow, and can close."], "caution": "Some of these results are doubtful; see the notes after them.", "structure": {"cell": {"a": 5.503, "c": 9.73}, "sites": [["Ag", "2a", 0, 0, 0], ["Cu", "4d", 0, 0.5, 0.25], ["P", "2b", 0, 0, 0.5], ["S", "8i", 0.2139, 0.2139, 0.3722]], "relaxed_in": "r²SCAN", "starting_structure": "a calculated one from the Alexandria database"}, "values": {"host_band_gap_eV": 2.94, "stable_charges": [0, -2], "transition_levels": [{"charges": "0/-2", "above_valence_band_eV": 2.38, "below_conduction_band_eV": 0.56}]}, "ground_state": {"method": "r²SCAN", "program": "our DFT code", "energy_above_hull_meV_per_atom": 0, "magnetic_order": "none"}, "notes_on_the_results": {"notes": ["VASP then ran DD-RSH-CAM on three of the defect's structures and on the perfect cell, with the atoms held. Those are the states that were stable in r²SCAN or might become so, and the hybrid hasn't tested any other charge. The valence-band top is the perfect cell's highest level, moved by r²SCAN's step from its k-point to the true top, and the gap of 2.9 eV is DD-RSH-CAM's by our DFT code. DD-RSH-CAM's share of exact exchange falls from 100% at short range to 12% at long range, which is the inverse of the crystal's electronic permittivity, and is half way between at 0.4 Å. In our tests DD-RSH-CAM gives Cu₂O its measured gap, but makes those of CuCl, CuBr and CuI 0.5 to 0.8 eV too wide.", "As the Fermi level rises through the gap, the defect's charge goes from 0 to −2. (0/−2) lies 2.38 eV above the valence-band top and 0.56 eV below the conduction-band bottom. It takes more than one electron at once (negative U), and there the charge −1 lies 0.15 eV higher. No positive state was found to be stable in the gap.", "Counting from the valence-band top, the study from r²SCAN's energies, in HSE06's gap of 2.5 eV, has (0/−2) at 2.04 eV. That puts (0/−2) 0.49 eV below HSE06's conduction-band bottom.", "At a charge of 0, one Ag atom nearby moves 2.5 Å, into the empty site, and then has 1 P at 2.49 Å, 2 Cu at 2.71 to 2.74 Å and 1 S at 3.02 Å. At a charge of −2, one Ag atom nearby moves 2.7 Å, into the empty site, and then has 1 P at 2.46 Å, 1 S at 2.53 Å and 2 Cu at 2.67 to 2.77 Å.", "At a charge of −2, DD-RSH-CAM leaves a force of 0.8 eV/Å, net of any in the perfect cell, on an atom, so that state might gain up to some tenths of an eV by relaxing.", "At a charge of 0 and −2 it has in effect become Ag on S's site beside a vacancy of Ag. No barrier to that change was calculated, so a plain vacancy may persist, with other levels. Only the nearest neighbours are listed, so longer bonds may be left out.", "Another form of this crystal is 2 meV per atom lower, so this one may be unstable to a distortion that this supercell can't hold."]}, "run_times": {"this_property": ["Our DFT code, r²SCAN DFPT permittivity and Born charges with their ground state (8 atoms, 5×5×5 k-mesh, further k-points of its own for the field's response): 19 s on 16 vCPUs (AMD EPYC).", "Our DFT code, RPA@r²SCAN dielectric matrix at one q-point with its ground state (8 atoms, 4 k-points, 1,323 empty bands, 150 eV screening cutoff): 22 s on 16 vCPUs (Intel Xeon).", "Our DFT code, DD-RSH-CAM single point (8 atoms, 75 k-points): 24 s on 16 vCPUs (Intel Xeon).", "Our DFT code, DD-RSH-CAM's screened stand-in single point with band energies (8 atoms, 75 k-points, bands at 3 k-points): 63 s on 16 vCPUs (Intel Xeon).", "Our DFT code, r²SCAN single point (8 atoms, 75 k-points): 4 s on 4 vCPUs (AMD EPYC).", "Our DFT code, HSE06 single point with band energies (8 atoms, 75 k-points, bands at 3 k-points): 39 s on 16 vCPUs (AMD EPYC).", "Our DFT code, r²SCAN single point with band energies (8 atoms, 147 k-points, bands at 4 k-points): 10 s on 4 vCPUs (AMD EPYC).", "Our DFT code, r²SCAN DFPT Γ-point phonons, permittivity and Born charges with their ground state (8 atoms, 5×5×5 k-mesh, further k-points of its own for the field's response): 34 s on 16 vCPUs (AMD EPYC).", "pydefect, finite-size charge corrections, 14 runs: 2 to 3 s each on 4 vCPUs (AMD EPYC), summing to 30 s.", "Its runs, timed or not, include those on the perfect crystal, and the semilocal search for the defect's structures."]}}